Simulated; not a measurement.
{"formula": "Ba4PSe2Br", "space_group": "P2/m", "property": "electric field gradients and quadrupole couplings", "method": {"name": "r²SCAN+rVV10", "program": "dft", "known_error": "In our tests on 74 crystals, 83 quadrupole couplings of various elements lay typically 10% from the measured ones, and within 25% four times in five, though small ones can be far off."}, "notes": ["The gradients are for atoms at rest. Vzz is the tensor's principal value of largest size. A coupling is the size of eQVzz/h, for the isotope's tabulated quadrupole moment Q (Stone, IAEA, INDC(NDS)-0833, 2021). A site's number counts its element's sites in the structure's order."], "caution": "The crystal's structure or ground state is in some doubt; see the notes after the results.", "values": {"sites": {"Ba1": {"Vzz_1e21_V_per_m2": -11.3, "asymmetry": 0.12, "isotope": "137Ba", "quadrupole_coupling_size_MHz": 64.3, "highest_NQR_line_MHz": 32.2}, "Ba2": {"Vzz_1e21_V_per_m2": 8.97, "asymmetry": 0.07, "isotope": "137Ba", "quadrupole_coupling_size_MHz": 51.2, "highest_NQR_line_MHz": 25.6}, "P": {"Vzz_1e21_V_per_m2": 0.93, "asymmetry": 0.08}, "Se1": {"Vzz_1e21_V_per_m2": -3.1, "asymmetry": 0.4}, "Se2": {"Vzz_1e21_V_per_m2": 3.07, "asymmetry": 0.53}, "Br": {"Vzz_1e21_V_per_m2": -3.35, "asymmetry": 0.23, "Vzz_axis": "towards a neighbouring Ba", "isotope": "79Br", "quadrupole_coupling_size_MHz": 25.0, "highest_NQR_line_MHz": 12.6}}}, "structure": {"cell": {"a": 8.063, "b": 4.685, "c": 8.098, "beta": 108.9}, "sites": [["Ba", "2m", 0.2561, 0, 0.7699], ["Ba", "2n", 0.2448, 0.5, 0.2362], ["P", "1a", 0, 0, 0], ["Se", "1e", 0.5, 0.5, 0], ["Se", "1g", 0.5, 0, 0.5], ["Br", "1f", 0, 0.5, 0.5]], "relaxed_in": "r²SCAN+rVV10", "starting_structure": "a calculated one from the Alexandria database"}, "ground_state": {"method": "r²SCAN+rVV10", "program": "dft", "energy_above_hull_meV_per_atom": 35, "magnetic_order": "none"}, "notes_on_the_results": {"notes": ["By Löwdin's projections, Br's p orbital along the axis of Vzz holds 1.80 electrons, and the two across it 1.79 each on average. These counts move charge from anions to cations, so they compare only between sites with like neighbours, and to about 0.03 electron. In our tests an imbalance of under 0.2 electron followed the gradient poorly.", "The remaining notes are on the crystal's structure and ground state.", "At its size, the gap in r²SCAN+rVV10 is typically 20 to 40% too narrow, by our tests, and can be under half the real one."]}, "run_times": {"this_property": ["r²SCAN+rVV10 single point with electric field gradients (8 atoms, 128 k-points): 35 s on 4 vCPUs (Intel Xeon).", "r²SCAN+rVV10 single point (8 atoms, 128 k-points): 48 s on 4 vCPUs (Intel Xeon).", "Together these used 5.5 vCPU-minutes."]}}